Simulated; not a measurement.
{"formula": "RhGeTe4", "space_group": "Cmc2_1", "property": "plasma frequency and Fermi velocity", "method": {"name": "r²SCAN+rVV10", "program": "The DFT code and BoltzTraP2 26.3.1", "known_error": "In our tests on 28 metals, its plasma frequencies missed the measured ones by 13% in the median and were mostly too high, most of all in the magnets Fe and FeSn, at 1.7 and 2.6 times the measured."}, "notes": ["BoltzTraP2 interpolated the bands from 327 irreducible k-points. The sums over the Fermi surface are at 300 K, without spin–orbit coupling. The plasma frequency is Drude's, unscreened. All electrons are taken to have one mean free path λ, which isn't calculated. Correlations that make electrons heavier are left out."], "values": {"plasma_frequency_eV": 2.4, "rms_fermi_velocity_1e5_m_per_s": 4.59, "resistivity_times_mean_free_path_1e-16_ohm_m2": 41.0, "lowest_plasma_frequency_eV": 1.26, "highest_plasma_frequency_eV": 3.15, "resistivity_times_mean_free_path_along_best_axis_1e-16_ohm_m2": 24.9, "resistivity_times_mean_free_path_along_worst_axis_1e-16_ohm_m2": 108}, "structure": {"cell": {"a": 3.929, "b": 16.147, "c": 10.705}, "sites": [["Rh", "4a", 0, 0.1912, 0], ["Ge", "4a", 0, 0.259, 0.1981], ["Te", "4a", 0, 0.1351, 0.7597], ["Te", "4a", 0, 0.2038, 0.4335], ["Te", "4a", 0, 0.4119, 0.561], ["Te", "4a", 0, 0.441, 0.8124]], "relaxed_in": "r²SCAN+rVV10", "starting_structure": "a calculated one from the Open Quantum Materials Database"}, "ground_state": {"method": "r²SCAN+rVV10", "program": "dft", "energy_above_hull_meV_per_atom": 52, "magnetic_order": "none"}, "notes_on_the_results": {"notes": ["The plasma frequency is 3.15 eV along a, 2.40 along c and 1.26 along b, with a root mean square of 2.40. On their own k-mesh, these sums have 0.30 states per eV and atom at the Fermi level.", "The resistivity times λ is 24.9 × 10⁻¹⁶ Ω m² along a, 42.3 along c and 108 along b, with a harmonic mean of 41.0.", "The remaining notes are on the crystal's structure and ground state.", "Another structure of this formula, one from Alexandria in space group C2/m, lies 20 meV per atom below the crystal."]}, "run_times": {"this_property": ["r²SCAN+rVV10 single point with band energies, 5 runs (12 atoms, 144 k-points): from 20 s (bands at 54 k-points) to 63 s (bands at 320 k-points) on 16 vCPUs, summing to 3.6 min.", "BoltzTraP2, band interpolation and Boltzmann transport, 3 runs (12 atoms, 5 bands): from 3 s (54 irreducible k-points) to 3 s (327 irreducible k-points) on 4 vCPUs (AMD EPYC), summing to 9 s.", "Together these used 59 vCPU-minutes."]}}